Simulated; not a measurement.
{"subject": "Diffusion of H along the coincidence interface of Ru(0001) with Al-terminated α-Al2O3(0001)", "series": ["Solutes and the host's own atoms diffusing along the coincidence interface of Ru(0001) with Al-terminated α-Al2O3(0001), in which the moving element changes", "Diffusion of H along interfaces of Ru (hcp), in which the liner or cap changes"], "method": "Plane-wave PAW r²SCAN, at a cutoff of 540 eV, with no spin–orbit coupling, zero-point energy, tunnelling or entropy. The periodic cell has 164 sites and one defect, 9.4 Å from its images. Its size is fixed, as are the atoms at its second interface, 14.9 Å away through the Ru and 9.7 Å on the other side. The perfect crystal's cell has 96 sites, and meshes that are about as dense. A learned potential proposed the defect's forms and the hops between them, some of several atoms at once, from 4.5 Å into the Ru, where heights are negative, to 1.0 Å beyond the interface. The guest wasn't tried on the sites of the Al2O3 or inside that, where it may lie lower. An optimiser of ours then relaxed on r²SCAN's forces the forms that might be lowest, and the forms and saddles of the lowest routes, aiming at 0.03 eV/Å, on 6 k-points and with a Gaussian smearing of 0.25 eV. Those runs had no spin. Hops in which atoms pass from site to site in a ring round the cell were left out. Each relaxed hop was traced from end to end, in steps that move no atom by more than about 0.7 Å, so a short one may have no points but its ends and its top. No frequencies were calculated. Each energy is a single point on 31 k-points, with a search for lower electronic states, extrapolated from a smearing of 0.15 eV. There the program solves a few k-points and interpolates to the rest, and the search's trials take a coarser mesh. The other methods are such single points on r²SCAN's deciding structures, on 31 k-points, scaled to their own volume of Ru: PBEsol (510 eV, lengths × 0.9954) and RPBE (510 eV, lengths × 1.0116). Lengths, charges and moments are r²SCAN's. A route is a chain of hops that carries H on without end, at least partly along the named direction, and its migration barrier is its highest point over that defect's lowest form. Each activation energy counts from the lowest state in its own cell, so where the interface binds the mover it can have a higher one than the crystal and still carry more. An activation energy adds the cost of forming that defect from the lowest state of H in the same cell, with the host's atoms taken from or given to the perfect crystal. H was made to travel only as an interstitial.", "known_errors": "In random cases without a gap, a second search, twice as hard and on another potential, changed the easiest direction's value by 0.03 eV on average (2% of the mean value), and by over 0.1 eV in 4 of 32, and the other direction's by 0.02 eV on average (1% of the mean value), and by over 0.1 eV in 3 of 32. In tests, mostly of metals' grain boundaries, a new search in a cell of about twice the area changed the easiest direction's value by 0.15 eV on average (8% of the mean value), and by over 0.1 eV in 7 of 12, and the other direction's by 0.13 eV on average (6% of the mean value), and by over 0.1 eV in 3 of 11. One ordered boundary or interface at 0 K isn't a real one, which is more disordered and has many routes.", "lab_check": "This sort missed its lab check, of activation energies along wires' interfaces. Differences between liners or caps were off by 0.39 eV, or 128% of their measured size. Real liners and caps are often amorphous, and ours are crystals.", "clean_interface": {"method": "r²SCAN", "surface_cells_of_wire_and_partner": [3, 1], "angle_between_their_shortest_lattice_vectors_deg": 30.0, "wire_strain_percent": 0, "partner_principal_strains_percent": [-1.6, -1.6], "wire_thickness_A": 14.9, "partner_thickness_A": 9.7, "wire_atoms_in_a_full_layer": 12, "wire_atoms_added_at_the_interface": 0, "wires_outer_layers": [{"atoms": 12, "spacing_from_the_partners_first_layer_A": 1.98}], "pairs_across_the_interface": {"Ru-Al": {"shortest_A": 2.57, "within_3.2_A": {"pairs_per_nm2": 15.8, "mean_A": 2.57}}, "Ru-O": {"shortest_A": 2.3, "within_2.54_A": {"pairs_per_nm2": 15.8, "mean_A": 2.3}}}, "work_of_separation_J_m2": 1.55, "work_of_parting_one_layer_within_the_wire_J_m2": 6.49, "found_by": "learned potentials' searches over translations and the number of the wire's atoms, with the lowest forms relaxed in r²SCAN. The orientation and termination were chosen, and the interface was kept sharp.", "works_between_the_materials": "They're of this form in a slab with the oxide's far face bare, since a second interface raises them."}, "in_the_perfect_crystal": [{"defect": "H on a site", "searched": {"PET-MAD": {"starts": 5, "forms": 1}, "r²SCAN": {"forms": 1}}, "forms": [{"form": "A", "H": {"neighbours_A": {"Ru": [1.92, 1.93, 1.98, 1.98, 2.4]}, "next_atom_beyond_those_A": 3.05, "Voronoi_volume_A3": 11.5, "from_the_nearest_Ru_site_A": 1.4, "Bader_charge_e": -0.18}, "over_the_lowest_form_eV": {"r²SCAN": 0.0}}], "lowest_form_over_the_lowest_state_of_H_here_eV": {"r²SCAN": 2.39, "PBEsol": 2.6, "RPBE": 2.27}}, {"defect": "H as an interstitial", "searched": {"PET-MAD": {"starts": 23, "forms": 2, "paths": 16}, "r²SCAN": {"forms": 1, "paths": 1}}, "forms": [{"form": "A", "H": {"neighbours_A": {"Ru": [1.93, 1.93, 1.93, 1.93, 1.93, 1.93]}, "next_atom_beyond_those_A": 3.31, "Voronoi_volume_A3": 7.2, "Bader_charge_e": -0.23}, "over_the_lowest_form_eV": {"r²SCAN": 0.0}}], "lowest_form_over_the_lowest_state_of_H_here_eV": {"r²SCAN": 0.0, "PBEsol": 0.0, "RPBE": 0.0}, "main_hops": [{"hop": 1, "between_forms": ["A", "A"], "atoms_that_move_A": [["H", 2.13]], "H_at_the_top": {"neighbours_A": {"Ru": [1.67, 1.67, 1.67]}, "next_atom_beyond_those_A": 2.65, "Voronoi_volume_A3": 8.2, "Bader_charge_e": -0.23}, "top_over_its_two_ends_eV": {"r²SCAN": [0.52, 0.52]}, "top_over_the_lowest_form_eV": {"r²SCAN": 0.52}}], "lowest_route_in_any_direction": {"hops_in_a_repeat": 2, "repeat_A": 4.26, "highest_hop": 1, "migration_barrier_eV": {"r²SCAN": 0.52, "PBEsol": 0.58, "RPBE": 0.49}}}], "at_the_interface": [{"defect": "H on a site", "searched": {"PET-MAD": {"starts": 20, "forms": 7}, "r²SCAN": {"forms": 1}}, "forms": [{"form": "A", "H": {"height_A": -0.78, "neighbours_A": {"Ru": [1.78, 1.78]}, "next_atom_beyond_those_A": 2.46, "Voronoi_volume_A3": 12.1, "from_the_nearest_Ru_site_A": 1.15}, "over_the_lowest_form_eV": {"r²SCAN": 0.0}}]}, {"defect": "H as an interstitial", "searched": {"PET-MAD": {"starts": 68, "forms": 37, "paths": 703}, "r²SCAN": {"forms": 7, "paths": 6, "further_tops_looked_at": 23}}, "forms": [{"form": "A", "H": {"height_A": -0.42, "neighbours_A": {"Ru": [1.74, 1.74, 1.75]}, "next_atom_beyond_those_A": 2.38, "Voronoi_volume_A3": 8.4}, "atoms_between_sites": ["Al", "H"], "host_atoms_well_off_their_sites": 1, "over_the_lowest_form_eV": {"r²SCAN": 0.0}}, {"form": "B", "H": {"height_A": -0.37, "neighbours_A": {"Ru": [1.73, 1.74, 1.75]}, "next_atom_beyond_those_A": 2.27, "Voronoi_volume_A3": 8.3}, "atoms_between_sites": ["Al", "H"], "host_atoms_well_off_their_sites": 1, "over_the_lowest_form_eV": {"r²SCAN": 0.06}}, {"form": "C", "H": {"height_A": -0.43, "neighbours_A": {"Ru": [1.74, 1.75, 1.76]}, "next_atom_beyond_those_A": 2.07, "Voronoi_volume_A3": 8.1}, "atoms_between_sites": ["Al", "H"], "host_atoms_well_off_their_sites": 1, "over_the_lowest_form_eV": {"r²SCAN": 0.07}}, {"form": "D", "H": {"height_A": -0.38, "neighbours_A": {"Ru": [1.74, 1.74, 1.75]}, "next_atom_beyond_those_A": 2.29, "Voronoi_volume_A3": 8.4}, "atoms_between_sites": ["Al", "Al", "H"], "host_atoms_well_off_their_sites": 2, "over_the_lowest_form_eV": {"r²SCAN": 0.09}}, {"form": "E", "H": {"height_A": -0.4, "neighbours_A": {"Ru": [1.74, 1.74, 1.74]}, "next_atom_beyond_those_A": 2.26, "Voronoi_volume_A3": 8.6}, "atoms_between_sites": ["Al", "Al", "H"], "host_atoms_well_off_their_sites": 2, "over_the_lowest_form_eV": {"r²SCAN": 0.1}}, {"form": "F", "H": {"height_A": -0.36, "neighbours_A": {"Ru": [1.73, 1.73, 1.74]}, "next_atom_beyond_those_A": 2.28, "Voronoi_volume_A3": 8.4}, "atoms_between_sites": ["Al", "H"], "host_atoms_well_off_their_sites": 1, "over_the_lowest_form_eV": {"r²SCAN": 0.14}}], "main_hops": [{"hop": 1, "between_forms": ["B", "C"], "atoms_that_move_A": [["H", 1.55]], "H_at_the_top": {"height_A": -0.21, "neighbours_A": {"Ru": [1.65, 1.65]}, "next_atom_beyond_those_A": 2.04, "Voronoi_volume_A3": 8.2}, "top_over_its_two_ends_eV": {"r²SCAN": [0.36, 0.35]}, "top_over_the_lowest_form_eV": {"r²SCAN": 0.42}}, {"hop": 2, "between_forms": ["C", "E"], "atoms_that_move_A": [["Al", 1.02]], "Al_at_the_top": {"height_A": 1.46, "neighbours_A": {"O": [1.71, 1.71, 1.71]}, "next_atom_beyond_those_A": 2.43, "Voronoi_volume_A3": 8.3}, "top_over_its_two_ends_eV": {"r²SCAN": [0.36, 0.33]}, "top_over_the_lowest_form_eV": {"r²SCAN": 0.43}}, {"hop": 3, "between_forms": ["A", "F"], "atoms_that_move_A": [["H", 1.52]], "H_at_the_top": {"height_A": -0.24, "neighbours_A": {"Ru": [1.64, 1.64]}, "next_atom_beyond_those_A": 2.11, "Voronoi_volume_A3": 8.3}, "top_over_its_two_ends_eV": {"r²SCAN": [0.43, 0.29]}, "top_over_the_lowest_form_eV": {"r²SCAN": 0.43}}, {"hop": 4, "between_forms": ["E", "F"], "atoms_that_move_A": [["Al", 1.02]], "Al_at_the_top": {"height_A": 1.44, "neighbours_A": {"O": [1.7, 1.71, 1.71]}, "next_atom_beyond_those_A": 2.41, "Voronoi_volume_A3": 8.7}, "top_over_its_two_ends_eV": {"r²SCAN": [0.36, 0.31]}, "top_over_the_lowest_form_eV": {"r²SCAN": 0.46}}], "lowest_route_along_[2-1-10]": {"hops_in_a_repeat": 10, "repeat_A": {"[2-1-10]": 4.06, "[01-10]": 2.34}, "highest_hop": 4, "migration_barrier_eV": {"r²SCAN": 0.46, "PBEsol": 0.45, "RPBE": 0.43}}, "lowest_route_along_[01-10]": {"hops_in_a_repeat": 10, "repeat_A": {"[2-1-10]": 4.06, "[01-10]": 2.34}, "highest_hop": 4, "migration_barrier_eV": {"r²SCAN": 0.46, "PBEsol": 0.45, "RPBE": 0.43}}}], "no_result": "These searches give no activation energy along the interface, since its energies there include the clean cell's own gain.", "notes_on_the_results": {"doubts": ["For H as an interstitial, at the interface: its lowest form also has Al of the clean cell over 0.7 Å from any site, as when the guest pushes an atom aside or takes its place, or the other material flexes."]}, "run_times": ["search for forms and paths on the learned potential PET-MAD, 13 runs (96 to 165 atoms): 2 to 376 s each on 8 vCPUs (AMD EPYC, Intel Xeon).", "search for forms and paths on the learned potential PET-MAD (165 atoms): 9,880 s on 16 vCPUs (AMD EPYC).", "force constants on the learned potential PET-MAD, from which DFT's optimiser starts, 7 runs (164 to 165 atoms): 44 to 110 s each on 8 vCPUs (AMD EPYC, Intel Xeon).", "r²SCAN relaxations of forms, paths and saddles in the DFT code, 10 runs (164 to 165 atoms): 15 to 100 s each on one H100.", "r²SCAN single point, with a search for lower electronic states, in the DFT code, 13 runs (96 to 165 atoms): 40 to 60 s each on one H100.", "PBEsol stresses of the perfect crystal, for its lattice, in the DFT code (2 atoms): 13 s on 16 vCPUs (AMD EPYC).", "PBEsol single point, with a search for lower electronic states, in the DFT code, 5 runs (164 to 165 atoms): 28 to 33 s each on one H100.", "RPBE stresses of the perfect crystal, for its lattice, in the DFT code (2 atoms): 13 s on 16 vCPUs (AMD EPYC).", "RPBE single point, with a search for lower electronic states, in the DFT code, 5 runs (164 to 165 atoms): 29 to 32 s each on one H100.", "r²SCAN relaxations of forms, paths and saddles in the DFT code, 3 runs (96 to 97 atoms): 385 to 561 s each on 8 vCPUs (AMD EPYC, Intel Xeon).", "PBEsol single point, with a search for lower electronic states, in the DFT code, 4 runs (96 to 97 atoms): 311 to 809 s each on 8 vCPUs (AMD EPYC, AMD EPYC 9755).", "RPBE single point, with a search for lower electronic states, in the DFT code, 4 runs (96 to 97 atoms): 413 to 736 s each on 8 vCPUs (AMD EPYC, AMD EPYC 9755).", "r²SCAN single point, with a search for lower electronic states, in the DFT code, 3 runs (96 to 97 atoms): 357 to 1,294 s each on 16 vCPUs (AMD EPYC, Intel Xeon Platinum 8375C, Intel Xeon Platinum 8488C)."]}